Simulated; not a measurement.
{"material": "amorphous Si₉₂Zr₈ oxynitride with 17% N", "nominal_atomic_percent": {"N": 11.02, "O": 53.81, "Si": 32.36, "Zr": 2.81}, "how_its_cells_were_made": "The learned potential PET-MAD-S 1.6 cooled 6 melts of about 100 atoms (starting temperature 4100 to 4500 K) at 89 to 99 K/ps, with its pressure corrected to DFT's, to 45% of their starting temperature, and then to 300 K in a few ps. VASP, in r²SCAN+rVV10 without spin, then relaxed each glass's atoms and volume at 0 K. Springs kept the hot anions from pairing. So fast a quench leaves more disorder than a real glass has, and the composition may really crystallise or unmix.", "cell": "Number 4 of 6. One cell's values scatter about the glass's.", "atoms_in_the_cell": {"N": 10, "O": 53, "Si": 32, "Zr": 2}, "structure": {"method": "A learned potential's quench, last relaxed in r²SCAN+rVV10 by our DFT code.", "cubic_cell_side_angstrom": 10.743, "positions_angstrom": {"N": [[3.05, 5.09, 6.51], [5.93, 9.44, 0.07], [3.28, 3.96, 4.13], [8.97, 0.9, 6.95], [6.11, 4.42, 4.18], [0.79, 4.12, 4.38], [7.4, 3.35, 6.39], [6.82, 10.0, 2.9], [4.33, 2.26, 0.38], [3.47, 8.61, 3.33]], "O": [[0.19, 0.28, 0.95], [2.87, 10.62, 0.5], [9.47, 2.63, 4.88], [1.48, 8.78, 1.58], [4.45, 0.57, 3.35], [7.05, 10.29, 8.45], [9.54, 8.11, 10.32], [2.27, 10.16, 7.66], [6.51, 1.62, 4.58], [0.75, 6.38, 10.48], [3.84, 7.64, 0.91], [2.23, 2.66, 1.95], [8.36, 10.59, 0.86], [5.62, 4.75, 7.8], [9.15, 9.1, 7.47], [2.1, 1.73, 9.72], [1.55, 1.4, 5.67], [4.37, 4.47, 1.86], [8.82, 4.95, 3.88], [10.24, 6.61, 8.3], [9.37, 2.21, 0.12], [7.45, 7.14, 4.0], [4.49, 0.37, 9.21], [1.93, 6.33, 2.14], [8.54, 9.38, 4.87], [8.33, 5.84, 0.11], [10.07, 6.86, 1.87], [0.4, 9.71, 5.76], [1.94, 0.18, 2.96], [10.72, 4.45, 1.16], [9.95, 4.84, 6.33], [0.6, 3.73, 8.97], [4.04, 7.6, 5.99], [6.4, 1.85, 2.02], [5.78, 8.76, 4.84], [3.92, 8.43, 9.21], [2.59, 4.23, 10.62], [8.21, 4.11, 8.81], [1.84, 6.54, 5.02], [6.51, 3.92, 0.2], [4.58, 6.4, 3.68], [3.04, 10.18, 5.29], [7.84, 6.04, 7.13], [7.78, 8.08, 1.47], [2.07, 7.49, 7.59], [4.78, 2.95, 6.13], [6.82, 5.66, 2.08], [1.15, 8.73, 9.46], [9.6, 0.05, 9.37], [9.86, 7.36, 5.81], [6.65, 1.37, 10.2], [3.38, 3.34, 8.34], [5.82, 6.63, 10.46]], "Si": [[6.08, 0.79, 3.22], [4.58, 4.79, 3.45], [4.89, 8.04, 10.51], [9.71, 8.97, 5.95], [7.19, 9.58, 1.28], [0.57, 5.93, 1.31], [6.0, 2.4, 0.53], [1.56, 10.38, 1.41], [9.57, 0.61, 0.12], [2.76, 6.74, 6.38], [0.09, 7.51, 9.52], [2.16, 4.92, 4.98], [8.6, 2.19, 6.16], [4.5, 7.82, 4.47], [8.95, 7.25, 0.79], [2.69, 7.78, 2.03], [6.15, 3.09, 5.27], [7.25, 4.57, 7.61], [3.27, 10.24, 3.71], [2.47, 8.78, 8.5], [7.34, 5.56, 3.61], [6.03, 10.72, 9.61], [9.92, 4.22, 4.82], [1.73, 10.61, 6.16], [3.46, 1.05, 10.27], [9.45, 6.27, 6.92], [3.33, 3.46, 1.09], [8.64, 10.52, 8.09], [6.73, 5.5, 0.48], [4.23, 4.07, 7.2], [7.23, 8.77, 4.13], [2.11, 3.32, 9.34]], "Zr": [[9.75, 3.98, 10.15], [1.89, 2.44, 3.89]]}}, "density": {"method": "The volume that VASP's r²SCAN+rVV10 gave after the learned potential's quench.", "known_error": "It was 4% from the measured density (root mean square) in 45 oxide glasses and dense films.", "g_per_cm3": 2.77}, "thermal_conductivity": {"method": "Calculated by the harmonic theory of Allen and Feldman, in r²SCAN+rVV10 without spin, by our plane-wave PAW DFT code. That relaxed the cell's atoms again at its volume, to 0.003 eV/Å, and found its force constants by perturbation theory, at 500 eV and Γ. They were interpolated to 4×4×4 wavevectors, with the long-ranged forces of the Born charges. A mode's diffusivity sums its couplings to the others by the heat flux, and we gave that sum's delta function a Gaussian's standard deviation of 1.6 meV, which is four spacings of the lower half of the modes. The modes have Bose–Einstein statistics, and the structure is frozen at every temperature. Anharmonicity, the long free paths of sound waves, any electrons' heat and a film's interfaces are left out.", "known_error": "It usually reads low, and it failed its check on films. For about 55 bulk oxide glasses at room temperature, it gave a median 0.8 of the measured value, and 0.65 to 1.1 for eight in ten. About a quarter of those were measured as diffusivities, which we multiplied by our own heat capacities. For 19 oxide and nitride films the median was 0.8 too, but that range was 0.5 to 1.6, and it predicted the changes between one laboratory's films no better than assuming none. In–Zn and In–Ga–Zn oxides read 0.45 to 0.75, and no oxide of Hf or Zr could be checked. Other temperatures are nearly unchecked, and the cold values can be much lower still, as Si₃N₄'s was at 100 K.", "at_300_k_w_per_m_k": 0.949, "along_x_y_and_z_at_300_k_w_per_m_k": [1.06, 0.921, 0.869], "by_temperature_w_per_m_k": {"100 K": 0.43, "150 K": 0.624, "200 K": 0.765, "250 K": 0.869, "300 K": 0.949, "400 K": 1.06, "500 K": 1.13, "600 K": 1.18}}, "dielectric_response": {"method": "Perturbation theory in r²SCAN+rVV10 by our DFT code, on a shifted 2×2×2 mesh, with the ions' part from the harmonic modes at Γ. One soft mode can dominate that part in a cell.", "known_error": "These weren't themselves checked against measurements. In 356 oxide cells both constants were a median 2% above those of a method in VASP, whose static constant erred by about 25% against measured oxides. That one was 1.6 to 1.8 times too high for five of nine films with much La or Zr, and only 0.4 to 0.6 of the four highest measured constants, those of Nb₂O₅, SrTa₂O₆, LaLuO₃ and a bismuth borate.", "electronic_dielectric_constant": 2.7, "static_dielectric_constant": 5.59, "mean_born_charges_e": {"N": -2.07, "O": -1.77, "Si": 3.31, "Zr": 4.31}}, "run_times": ["r²SCAN+rVV10 relaxation, perturbation theory with a field and Allen–Feldman sums in our DFT code (97 atoms): 404 s on 16 vCPUs (AMD EPYC)."]}